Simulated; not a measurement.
{"formula": "SnS2", "space_group": "P-3m1", "property": "the optical frequencies, with the atoms that move in each", "method": {"name": "lattice dynamics at Γ, starting from the crystal as relaxed in rev-vdW-DF2", "program": "VASP 6.6.1", "run_in": "rev-vdW-DF2", "as_run": ["VASP calculated the vibrations at Γ from displacements in rev-vdW-DF2, for the relaxed crystal."], "in_general": "The harmonic frequencies at the zone centre of the primitive cell are calculated in the ground state's own method and magnetic order, for a metal or an insulator. They leave out the longitudinal shift, anharmonicity and the rest of the zone, so they can't show that a crystal is stable. Against 15 or more crystals' measurements, r²SCAN's and HSE06's highest frequency was typically 2 or 3% off, more if soft. Our DFT code gives the force constants, or VASP the forces on displaced atoms, from which our own scripts take them. The scripts impose the crystal's symmetry and the acoustic sum rule, and find the modes."}, "notes": ["VASP calculated the vibrations at Γ from displacements in rev-vdW-DF2, for the relaxed crystal."], "values": {"lowest_optical_vibration_at_Γ_in_cm⁻¹": 195, "highest_vibration_at_Γ_without_the_longitudinal_shift_in_cm⁻¹": 327}, "structure": {"cell": {"a": 3.688, "c": 5.882}, "sites": [["Sn", "1a", 0, 0, 0], ["S", "2d", "1/3", "2/3", 0.252]], "relaxed_in": "rev-vdW-DF2", "starting_structure": "a measured one from the Crystallography Open Database"}, "notes_on_the_results": {"notes": ["Optical vibrations at Γ in cm⁻¹, each with the element that has the largest share of its kinetic energy: 195 (×2, 65% S), 202 (×2, 100% S), 299 (100% S), 327 (65% S). In a polar crystal these are the transverse frequencies.", "Each element's frequency in cm⁻¹, if one of its atoms moved in every primitive cell, all in step, with the other atoms held, as a root mean square over sites and directions: Sn 146 and S 220. That leaves out the forces between an atom and its own copies, the nearest 3.7 Å away, so an atom that moved alone could be far faster. The root mean square of all the frequencies at Γ, with the three acoustic ones as zero, is 198 cm⁻¹."]}, "run_times": {"this_calculation": ["VASP, rev-vdW-DF2 forces in one displaced cell for Γ phonons, 3 runs (3 atoms, 243 k-points): 33 to 47 s each on 16 vCPUs (Intel Xeon), summing to 1.9 min."]}}